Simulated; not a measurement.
{"formula": "CaSO4", "space_group": "P2_1/c", "property": "lattice thermal conductivity", "of": {"temperature_K": 600}, "method": {"name": "the phonons' Boltzmann equation with three-phonon, four-phonon and isotope scattering, and wave-like tunnelling between branches, on forces from r²SCAN", "program": "The DFT code, phono3py 4.13 and FourPhonon 1.3, with our own scripts for the force constants", "known_error": "In our test of r²SCAN near 300 K on 7 crystals with such strongly damped phonons, it was typically a factor of 1.4 from the measured value, and mostly too low."}, "notes": ["The crystal is taken as perfectly ordered, and any mixing of its elements on one kind of site, as in a solid solution, would usually lower the conductivity, and greatly if their masses differ widely.", "The conductivity is a mean over directions, for the perfect lattice as it is at 0 K, whether or not that survives to this temperature.", "The force constants were fitted to the forces in 70 randomly displaced supercells, with Born charges found by perturbation theory with r²SCAN.", "The strongest bonds set the cubic forces' share, which says little of a loosely held atom.", "The carriers' medians are weighted by the heat that each mode carries, and that of the free path needn't be the product of the other two. These medians follow whichever modes still carry the heat, so more scattering can raise them.", "Branches are counted from the lowest at each wavevector.", "The phonons' mesh has 245 wavevectors, and a listed mode's share of the heat is that of all its equivalent wavevectors together. The modes nearest Γ also stand for the longer waves that the mesh misses, so their shares, and those of the lowest frequencies, depend on the mesh. The four-phonon rates are sampled at random, so the lifetime and share of a mode that is scattered mostly that way can be far off.", "Tunnelling between branches is in the conductivity, and is left out of the shares of the heat and of the medians.", "An element's sites are numbered in the order in which the structure lists them.", "Wavevectors q are in the reciprocal axes of the conventional cell.", "The remaining notes are on the crystal's structure and ground state.", "A real form can lie above another if it is made at high pressure or temperature. DFT can also misrank two forms, as r²SCAN puts rutile above anatase, and hcp Co above bcc.", "The gap in r²SCAN is typically 20 to 30% too narrow, by our tests."], "caution": "Some of these results are doubtful; see the notes after them.", "structure": {"cell": {"a": 6.357, "b": 6.893, "c": 8.092, "beta": 126.53}, "sites": [["Ca", "4e", 0.1847, 0.1555, 0.2809], ["S", "4e", 0.3104, 0.662, 0.1965], ["O", "4e", 0.1306, 0.6678, 0.6205], ["O", "4e", 0.1944, 0.5096, 0.2481], ["O", "4e", 0.3329, 0.6011, 0.0324], ["O", "4e", 0.4214, 0.2096, 0.1253]], "relaxed_in": "r²SCAN", "starting_structure": "a calculated one from the Materials Project"}, "values": {"conductivity_W_per_m_K": 1.3, "conductivity_by_axis_W_per_m_K": {"a": 1.4, "b": 1.3, "c": 1.3}, "principal_conductivities_W_per_m_K": [1.2, 1.3, 1.4], "isotopically_pure_conductivity_W_per_m_K": 1.3, "conductivity_in_100_nm_grains_W_per_m_K": 1.3, "conductivity_by_axis_within_one_100_nm_grain_W_per_m_K": {"a": 1.4, "b": 1.2, "c": 1.3}, "frequency_below_which_heat_is_carried_in_100_nm_grains_cm-1": {"50%": 74, "90%": 423}, "percent_of_heat_by_the_lowest_three_branches_in_100_nm_grains": 58, "lattice_thermal_diffusivity_mm2_per_s": 0.43, "isochoric_heat_capacity_MJ_per_m3_K": 3.0, "heat_carriers": {"median_free_path_nm": 2.2, "median_speed_km_per_s": 2.9, "median_lifetime_ps": 0.85, "percent_of_heat_capacity_that_carries_half_the_heat": 1.0}, "frequency_below_which_heat_is_carried_cm-1": {"50%": 71, "90%": 297}, "percent_of_heat_by_frequency_cm-1": {"0 to 100": 63, "100 to 200": 19, "200 to 300": 8, "300 to 400": 0, "400 to 500": 1, "500 to 600": 1, "600 to 700": 2, "over 700": 5}, "percent_of_heat_by_branch": {"1": 21, "2": 20, "3": 19, "4": 3, "5": 1, "6": 1, "7 to 72": 33}, "modes_that_carry_the_most_heat": [{"branch": 3, "at": "q = (1/7, 0, 0)", "equivalent_wavevectors": 2, "frequency_cm-1": 58, "speed_km_per_s": 6.0, "lifetime_ps": 2.5, "percent_of_heat": 3.5}, {"branch": 3, "at": "q = (1/7, 0, −1/5)", "equivalent_wavevectors": 2, "frequency_cm-1": 57, "speed_km_per_s": 6.1, "lifetime_ps": 2.4, "percent_of_heat": 3.3}, {"branch": 3, "at": "q = (1/7, 1/7, 0)", "equivalent_wavevectors": 4, "frequency_cm-1": 67, "speed_km_per_s": 5.0, "lifetime_ps": 1.6, "percent_of_heat": 2.5}, {"branch": 3, "at": "q = (1/7, 1/7, −1/5)", "equivalent_wavevectors": 4, "frequency_cm-1": 71, "speed_km_per_s": 5.6, "lifetime_ps": 1.2, "percent_of_heat": 2.3}, {"branch": 3, "at": "q = (0, 1/7, 0)", "equivalent_wavevectors": 2, "frequency_cm-1": 46, "speed_km_per_s": 6.5, "lifetime_ps": 1.9, "percent_of_heat": 2.2}, {"branch": 2, "at": "q = (0, 1/7, 0)", "equivalent_wavevectors": 2, "frequency_cm-1": 26, "speed_km_per_s": 3.7, "lifetime_ps": 5.7, "percent_of_heat": 2.2}, {"branch": 1, "at": "q = (0, 1/7, 1/5)", "equivalent_wavevectors": 4, "frequency_cm-1": 39, "speed_km_per_s": 3.2, "lifetime_ps": 3.3, "percent_of_heat": 2.1}, {"branch": 1, "at": "q = (0, 0, 1/5)", "equivalent_wavevectors": 2, "frequency_cm-1": 32, "speed_km_per_s": 3.2, "lifetime_ps": 5.1, "percent_of_heat": 2.0}], "heat_capacity_weighted_anharmonic_linewidth_percent_of_frequency": 6.8, "that_linewidth_without_four_phonon_scattering_percent": 3.6, "cubic_forces_at_classical_thermal_displacements_percent_of_harmonic": 19, "four_phonon_percent_of_heat_carrying_phonons_scattering": 30, "tunnelling_percent_of_conductivity": 53}, "ground_state": {"method": "r²SCAN", "program": "dft", "energy_above_hull_meV_per_atom": 14, "magnetic_order": "none"}, "notes_on_the_results": {"notes": ["The direction of the lowest principal value lies 4° from the normal to a and b.", "The conductivity would be 29% higher without four-phonon scattering, and unchanged in the relaxation-time approximation.", "Our own correction for the longest sound waves, which phono3py's mesh samples poorly, gives 7% of the conductivity.", "The grains' walls are taken to scatter every phonon. The conductivity in grains includes 0.68 W/(m K) of tunnelling, which was calculated again with the walls' scattering added to the modes' widths. The values by axis within one grain include tunnelling.", "Tunnelling isn't calculated again for the mean values without four-phonon scattering and with one isotope of each element, but is held at 0.68 W/(m K).", "By the fitted force constants, the lowest optical mode at Γ is 90 cm⁻¹, with 75% of its kinetic energy on O (28% on O2 and 22% on O4) and 21% on Ca; and the lowest mode of the waves that double the cell, at q = (0, 0, 1/2), is 64 cm⁻¹, with 48% of its kinetic energy on O (18% on O2 and 14% on O3), 35% on Ca and 17% on S. A mode can be low because its atoms are heavy, so these shares needn't show which atom is held most loosely.", "At 600 K its phonons are strongly damped. Heat then also shifts their frequencies, which is left out, and can change the value by a third or more.", "A separate calculation of its harmonic spectrum, by frozen waves, found no imaginary mode at its own wavevectors.", "The remaining notes are on the crystal's structure and ground state.", "The crystal lies 14 meV per atom above another structure of this formula, a measured one (COD 9017811) in space group Cmcm."]}, "run_times": {"this_property": ["Drawing of randomly displaced supercells: 3 s on 4 vCPUs (AMD EPYC).", "r²SCAN single point, 62 runs: from 7 s (120 atoms, 2 k-points) to 28 s (120 atoms, 2×2×2 k-mesh) on 16 vCPUs, summing to 13 min.", "r²SCAN single point, 12 runs: from 16 s to 20 s (both of those: 72 atoms, 4 k-points) on 4 vCPUs (AMD EPYC), summing to 3.5 min.", "r²SCAN DFPT permittivity and Born charges with their ground state (24 atoms, 36 k-points, further k-points of its own for the field's response): 16 s on 16 vCPUs (AMD EPYC).", "phono3py and FourPhonon, phonon Boltzmann transport with three-phonon scattering and randomly sampled four-phonon processes, after a fit of force constants to given forces (24 atoms, 245 three-phonon q-points): 6.5 min on 16 vCPUs (Intel Xeon).", "Together these used 5.5 vCPU-hours."]}}